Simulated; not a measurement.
{"material": "amorphous SiO₂/largely crystalline HfO₂ with an oxide layer of 75% Ce and 25% Sc", "family": "dipole layers between amorphous silica and largely crystalline hafnia", "design": {"dopant": "Ce", "codopant": "Sc", "share": 25}, "added_cations_1e14_per_cm2": {"Ce": 5.44, "Sc": 1.81}, "method": "Learned potentials made this structure. NEP89 quenched the two films, and PET-MAD relaxed them, and then, with every mass set to 25 u, melted the middle of the stack at 5000 K, held it at 3200 K for 4.5 ps, cooled it to 1400 K in 9 ps and then to 100 K, and relaxed it. r²SCAN at 500 eV (PAW, Γ point, dipole correction) then relaxed it for up to 12 steps, towards 0.12 eV/Å. Atoms tagged 0 stayed where the potentials put them, and those tagged 2 moved as one body. The undoped stacks' and crystalline oxides' values were calculated beforehand in the DFT code, with the same PAW files. A threshold shift is the vacuum step of a blank, which is the same stack with a layer of HfO₂, less this stack's.", "check_against_measurements": "This method missed its check: for six elements, differences between mean shifts were 0.32 V off, where 0.25 was allowed and predicting no change gives 0.44. That supports a large change's direction, and not its size. The other quantities are unchecked. No measured shift was compared for Ce. Measured with Sc alone, in other stacks: −0.05 V for a whole film of its oxide, with fixed charge taken out (Adachi et al., ECS Transactions 11(4), 157, 2007).", "limits": "There is no silicon channel, gate metal or fixed charge, and the layer was put at the interface by hand. The potentials have no explicit long-range electrostatics. PET-MAD's energies favour large dipoles more than r²SCAN's do, so it probably exaggerates differences between layers. The slab's free faces can set its gap. The melt's height is fixed by an assumed volume for each oxide, which the added thickness mostly repeats.", "note": "This is one small glass. Its step scatters from glass to glass by 0.6 to 1.2 V, depending on the layer, so only the mean of many is a prediction. A state's shares are as the DFT code divides it among the atoms, and another division would give other shares.", "zero_of_the_shifts": "The blank only adds HfO₂ to HfO₂, which should shift nothing, yet its vacuum step lies 0.26 ± 0.05 V from that of the stack with no layer, for an unknown cause. So the zero of these shifts is unsure by about that much, and those from the blank were mostly more negative than the measured ones.", "threshold_shift_of_all_cells_V": {"mean": -0.376, "standard_error": 0.057, "cells": 125, "mean_from_the_stack_with_no_layer": -0.111}, "r2SCAN": {"vacuum_step_hafnia_less_silica_eV": -1.742, "slab_gap_eV": 1.532, "highest_filled_state_shares": {"O": 0.92, "Si": 0.02, "Hf": 0.0, "Ce": 0.04, "Sc": 0.02}, "lowest_empty_state_shares": {"O": 0.04, "Si": 0.0, "Hf": 0.0, "Ce": 0.96, "Sc": 0.0}, "threshold_shift_V": 0.476, "largest_force_left_eV_per_angstrom": 0.084, "dopants": {"Ce": {"effective_coordination_number": 4.79, "oxygen_bond_angstrom": 2.209, "share_of_its_oxygens_on_Si": 0.4, "share_of_its_oxygens_on_Hf": 0.44}, "Sc": {"effective_coordination_number": 5.23, "oxygen_bond_angstrom": 2.115, "share_of_its_oxygens_on_Si": 0.58, "share_of_its_oxygens_on_Hf": 0.33}}, "Si_O_Si_bridges": 39, "oxygens_on_one_Si": 18, "O_O_bonds": 0}, "structure_from_the_learned_potentials": {"cell_angstrom": [10.5, 10.5, 29.0], "elements": "O O Si O O O O O O Si Si O Si Si Si O O O Si O O O Si O O O Si Si O O Si O O O Si O Si O O Si O O O O O Si O Si O Si Si O O Si Si Si O O O O O Si O O O O Si Si O O O O Hf O O Hf Hf O O Hf O O O Hf O O O O O O O O O Hf O O O Hf Hf O O Hf O Hf O O Hf O Hf O Hf O O O Hf O Hf Hf O O O O O Hf Hf O Hf Hf Hf Hf O O O O O O Hf O O O O Hf O O Ce Ce O Sc O O O O O O Ce O O Ce Ce Sc O O O O O Ce O", "tags": "01111011100000101111101111100001011011100010001001100011011011101101010121122121111122211211222211222111122221212111122222112112111111221122222211111111111111111111111", "positions_angstrom": [[4.499, 5.243, 7.95], [1.904, 2.585, 9.686], [8.916, 10.227, 14.742], [2.131, 8.171, 14.738], [1.499, 8.036, 10.382], [5.368, 9.921, 7.78], [10.466, 9.683, 15.012], [6.53, 9.352, 11.58], [9.641, 7.087, 10.478], [0.792, 3.009, 8.601], [7.914, 2.068, 6.326], [8.447, 5.785, 8.46], [2.76, 0.124, 5.586], [0.438, 2.083, 5.816], [8.385, 6.123, 10.095], [2.792, 8.955, 5.172], [2.987, 3.395, 12.068], [7.025, 6.873, 10.612], [0.069, 8.255, 11.129], [8.054, 7.267, 12.897], [9.307, 1.995, 11.515], [0.823, 3.657, 5.431], [3.114, 8.262, 10.559], [6.218, 0.878, 9.773], [3.302, 8.749, 12.1], [6.736, 1.572, 12.185], [2.103, 3.774, 10.787], [3.788, 9.513, 7.973], [1.086, 4.467, 7.882], [6.609, 2.054, 5.321], [2.963, 7.455, 6.003], [4.094, 7.033, 10.082], [4.731, 3.863, 5.696], [4.49, 0.841, 11.664], [4.214, 5.456, 9.604], [4.02, 1.155, 5.167], [4.086, 4.91, 16.375], [0.347, 8.189, 12.74], [4.02, 10.102, 14.522], [8.201, 5.135, 7.003], [9.337, 1.757, 5.573], [6.716, 5.608, 6.434], [7.074, 3.753, 14.032], [8.079, 3.522, 7.03], [2.84, 0.066, 7.205], [6.01, 0.874, 8.196], [5.16, 4.51, 10.555], [5.057, 2.26, 5.854], [9.622, 5.495, 6.232], [9.652, 3.439, 10.861], [6.033, 0.379, 11.318], [3.342, 8.028, 7.48], [1.396, 0.926, 5.126], [5.08, 5.308, 6.421], [9.829, 0.498, 11.962], [0.577, 8.198, 14.368], [7.493, 1.018, 7.517], [0.596, 4.037, 11.406], [5.469, 7.401, 12.996], [1.676, 6.366, 6.02], [2.675, 5.017, 9.966], [7.086, 7.951, 16.162], [9.845, 3.124, 9.291], [4.261, 6.503, 5.623], [3.495, 9.513, 9.568], [9.869, 9.741, 10.894], [0.707, 5.04, 6.37], [6.734, 7.733, 12.041], [0.707, 1.94, 7.398], [0.866, 0.733, 12.394], [5.08, 1.998, 7.466], [5.995, 1.219, 15.935], [9.08, 4.803, 22.335], [5.555, 10.31, 20.213], [7.334, 10.285, 18.309], [3.829, 2.217, 23.441], [7.329, 2.218, 23.443], [3.976, 5.986, 15.227], [5.578, 6.166, 23.816], [5.572, 9.092, 18.385], [7.322, 5.078, 18.349], [2.035, 7.559, 19.934], [2.216, 5.054, 20.097], [9.036, 9.092, 18.612], [0.325, 8.94, 22.059], [9.081, 3.361, 23.865], [3.828, 8.939, 22.056], [0.152, 7.879, 18.141], [2.699, 3.984, 16.357], [3.832, 6.218, 21.857], [0.355, 5.059, 18.275], [7.973, 9.13, 15.457], [7.323, 8.938, 22.058], [9.073, 10.052, 22.342], [7.326, 6.219, 21.857], [9.074, 0.918, 23.815], [8.785, 3.959, 16.327], [0.301, 6.493, 19.714], [5.576, 10.056, 22.345], [7.333, 3.689, 22.049], [2.078, 3.359, 23.859], [0.313, 1.244, 19.716], [5.641, 2.346, 20.029], [5.664, 3.797, 18.589], [9.097, 5.101, 20.176], [0.329, 6.22, 21.856], [5.581, 4.806, 22.334], [5.577, 0.921, 23.822], [0.325, 7.462, 23.445], [8.991, 7.637, 20.014], [3.827, 7.464, 23.445], [1.63, 1.866, 14.854], [9.073, 8.607, 23.87], [5.515, 5.099, 20.202], [9.085, 3.908, 18.323], [2.008, 2.377, 19.922], [7.344, 6.434, 19.783], [0.327, 2.216, 23.439], [2.076, 6.164, 23.812], [3.831, 3.688, 22.047], [2.077, 0.917, 23.812], [0.325, 0.969, 21.856], [9.104, 2.372, 19.77], [7.331, 1.213, 19.725], [7.323, 7.463, 23.446], [5.559, 8.475, 16.27], [2.047, 3.796, 18.448], [2.076, 10.051, 22.34], [7.305, 2.741, 15.726], [3.808, 6.551, 19.732], [5.68, 7.62, 19.818], [9.088, 10.341, 20.245], [3.989, 5.283, 18.033], [2.071, 10.376, 20.07], [3.834, 0.969, 21.858], [2.076, 8.606, 23.868], [3.856, 1.212, 19.768], [3.862, 2.663, 18.275], [7.324, 0.969, 21.859], [0.329, 3.689, 22.045], [5.574, 8.61, 23.874], [2.08, 4.803, 22.334], [9.077, 6.166, 23.814], [5.579, 3.363, 23.86], [2.035, 9.098, 18.116], [4.003, 1.362, 16.006], [10.158, 7.037, 14.991], [4.173, 7.932, 14.408], [0.041, 4.368, 14.097], [8.866, 1.165, 15.535], [4.142, 2.56, 14.101], [10.442, 0.0, 18.094], [3.831, 7.93, 18.197], [4.174, 0.037, 18.123], [2.864, 0.264, 12.93], [0.441, 2.539, 17.88], [8.572, 4.675, 10.962], [5.418, 3.198, 12.381], [1.915, 3.796, 14.112], [0.421, 1.138, 16.294], [7.263, 6.501, 15.555], [2.109, 0.211, 16.733], [5.422, 3.931, 16.455], [8.827, 10.486, 13.16], [7.266, 2.57, 18.029], [8.686, 5.647, 14.239], [7.499, 7.848, 17.804]]}, "structure_after_r2SCAN": {"cell_angstrom": [10.5, 10.5, 29.0], "elements": "O O Si O O O O O O Si Si O Si Si Si O O O Si O O O Si O O O Si Si O O Si O O O Si O Si O O Si O O O O O Si O Si O Si Si O O Si Si Si O O O O O Si O O O O Si Si O O O O Hf O O Hf Hf O O Hf O O O Hf O O O O O O O O O Hf O O O Hf Hf O O Hf O Hf O O Hf O Hf O Hf O O O Hf O Hf Hf O O O O O Hf Hf O Hf Hf Hf Hf O O O O O O Hf O O O O Hf O O Ce Ce O Sc O O O O O O Ce O O Ce Ce Sc O O O O O Ce O", "tags": "01111011100000101111101111100001011011100010001001100011011011101101010121122121111122211211222211222111122221212111122222112112111111221122222211111111111111111111111", "positions_angstrom": [[4.499, 5.243, 7.95], [1.936, 2.546, 9.628], [9.058, 10.372, 14.581], [2.229, 8.355, 14.713], [1.552, 8.091, 10.316], [5.368, 9.921, 7.78], [10.627, 9.878, 14.818], [6.587, 9.426, 11.468], [9.729, 7.094, 10.424], [0.792, 3.009, 8.601], [7.914, 2.068, 6.326], [8.447, 5.785, 8.46], [2.76, 0.124, 5.586], [0.438, 2.083, 5.816], [8.446, 6.166, 10.058], [2.792, 8.955, 5.172], [3.075, 3.264, 11.95], [7.099, 6.942, 10.54], [0.116, 8.307, 11.042], [8.194, 7.474, 12.771], [9.279, 2.045, 11.452], [0.823, 3.657, 5.431], [3.156, 8.295, 10.549], [6.248, 0.977, 9.762], [3.352, 8.752, 12.101], [6.791, 1.574, 12.207], [2.168, 3.717, 10.722], [3.788, 9.513, 7.973], [1.086, 4.467, 7.882], [6.609, 2.054, 5.321], [2.963, 7.455, 6.003], [4.11, 7.062, 10.064], [4.731, 3.863, 5.696], [4.532, 0.907, 11.602], [4.24, 5.5, 9.571], [4.02, 1.155, 5.167], [4.273, 5.094, 16.086], [0.467, 8.288, 12.644], [4.069, 10.335, 14.346], [8.201, 5.135, 7.003], [9.337, 1.757, 5.573], [6.716, 5.608, 6.434], [7.306, 3.929, 13.793], [8.079, 3.522, 7.03], [2.84, 0.066, 7.205], [6.01, 0.874, 8.196], [5.245, 4.624, 10.507], [5.057, 2.26, 5.854], [9.622, 5.495, 6.232], [9.686, 3.485, 10.836], [6.066, 0.444, 11.288], [3.342, 8.028, 7.48], [1.396, 0.926, 5.126], [5.08, 5.308, 6.421], [9.82, 0.53, 11.792], [0.69, 8.35, 14.272], [7.493, 1.018, 7.517], [0.669, 4.014, 11.353], [5.602, 7.472, 12.882], [1.676, 6.366, 6.02], [2.727, 5.005, 9.972], [7.211, 8.091, 15.931], [9.846, 3.157, 9.273], [4.261, 6.503, 5.623], [3.532, 9.554, 9.576], [9.87, 9.757, 10.746], [0.707, 5.04, 6.37], [6.846, 7.842, 11.936], [0.707, 1.94, 7.398], [0.857, 0.774, 12.179], [5.08, 1.998, 7.466], [6.179, 1.395, 15.627], [9.263, 5.056, 22.006], [5.727, 10.548, 19.89], [7.495, 10.509, 17.999], [4.012, 2.469, 23.112], [7.512, 2.47, 23.114], [4.065, 6.136, 14.916], [5.761, 6.418, 23.487], [5.733, 9.321, 18.108], [7.51, 5.292, 18.057], [2.2, 7.802, 19.574], [2.416, 5.299, 19.789], [9.197, 9.329, 18.265], [0.508, 9.192, 21.73], [9.264, 3.614, 23.536], [4.011, 9.192, 21.728], [0.312, 8.121, 17.81], [2.881, 4.164, 16.118], [4.016, 6.47, 21.528], [0.538, 5.302, 17.974], [8.186, 9.284, 15.377], [7.506, 9.19, 21.729], [9.256, 10.304, 22.014], [7.51, 6.472, 21.528], [9.257, 1.17, 23.486], [8.978, 4.144, 16.048], [0.462, 6.758, 19.387], [5.759, 10.308, 22.017], [7.516, 3.941, 21.72], [2.261, 3.611, 23.53], [0.494, 1.459, 19.382], [5.828, 2.575, 19.728], [5.85, 4.034, 18.311], [9.278, 5.355, 19.857], [0.512, 6.472, 21.527], [5.764, 5.058, 22.005], [5.76, 1.173, 23.493], [0.508, 7.715, 23.117], [9.164, 7.891, 19.693], [4.01, 7.716, 23.116], [1.849, 2.076, 14.504], [9.256, 8.86, 23.541], [5.691, 5.349, 19.885], [9.276, 4.14, 18.042], [2.176, 2.613, 19.628], [7.513, 6.687, 19.458], [0.51, 2.468, 23.11], [2.26, 6.416, 23.483], [4.014, 3.94, 21.718], [2.26, 1.169, 23.484], [0.508, 1.221, 21.527], [9.287, 2.605, 19.465], [7.515, 1.445, 19.402], [7.506, 7.716, 23.118], [5.706, 8.667, 15.971], [2.218, 4.034, 18.176], [2.26, 10.303, 22.012], [7.491, 2.903, 15.486], [3.983, 6.799, 19.412], [5.833, 7.866, 19.551], [9.281, 10.571, 19.906], [4.198, 5.525, 17.718], [2.244, 10.602, 19.716], [4.018, 1.221, 21.529], [2.26, 8.859, 23.539], [4.022, 1.441, 19.449], [4.044, 2.9, 18.003], [7.507, 1.222, 21.53], [0.512, 3.941, 21.716], [5.757, 8.862, 23.546], [2.264, 5.055, 22.005], [9.26, 6.418, 23.485], [5.762, 3.616, 23.531], [2.196, 9.321, 17.73], [4.178, 1.622, 15.772], [10.273, 7.203, 14.908], [4.27, 8.142, 14.18], [0.243, 4.578, 13.953], [9.031, 1.355, 15.276], [4.379, 3.072, 14.033], [10.592, 0.243, 17.746], [4.005, 8.174, 17.884], [4.358, 0.275, 17.801], [2.828, 0.388, 12.766], [0.613, 2.788, 17.588], [8.642, 4.746, 10.973], [5.588, 3.32, 12.278], [2.132, 4.105, 13.9], [0.589, 1.438, 15.984], [7.374, 6.633, 15.362], [2.271, 0.566, 16.503], [5.62, 4.14, 16.186], [8.863, 10.496, 13.003], [7.446, 2.786, 17.73], [8.842, 5.793, 14.062], [7.6, 8.032, 17.578]]}, "run_times": ["melt and quench of 2 cells with the learned potential PET-MAD, 64 runs (167 atoms): 2,553 to 7,236 s each on 4 vCPUs (AMD EPYC, Intel Xeon).", "r²SCAN relaxation, 128 runs (167 atoms): 514 to 8,829 s each on 16 vCPUs (AMD EPYC, Intel Xeon).", "HSE06 single point, 4 runs (167 atoms): 463 to 1,348 s each on 16 vCPUs (AMD EPYC, Intel Xeon)."]}